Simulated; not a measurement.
{"formula": "Zn2InTaN4", "space_group": "Pmn2_1", "property": "large polarons", "method": {"name": "r²SCAN, by Fröhlich's model and Feynman's solution of it, from the band masses, the Born charges and the vibrations at Γ", "program": "dft", "known_error": "In our tests on six simple semiconductors and halides, the electrons' coupling lay within 20% of the value that follows from measurements in five (listed by Devreese, arXiv:cond-mat/0004497) and was half of it in CuCl (whose measured phonon we took from memory), and holes, edges of d or f bands and compounds of Pb, Bi or Po weren't tested."}, "notes": ["Spin–orbit coupling is left out. Where an edge is made of the levels of In or Ta, other than s levels, it can change that carrier's mass severalfold, and the other values change with the mass.", "Masses are in electron masses, at the polar phonons' energy from each band edge, and α is the Fröhlich coupling. The model leaves out short-range forces, which can trap a carrier whatever its α.", "Here k is in the reciprocal vectors of the cell that is given.", "The remaining notes are on the crystal's structure and ground state.", "The gap in r²SCAN is typically 20 to 30% too narrow, by our tests."], "structure": {"cell": {"a": 6.777, "b": 5.769, "c": 5.419}, "sites": [["Zn", "4b", 0.249, 0.1678, 0], ["In", "2a", 0, 0.3282, 0.4992], ["Ta", "2a", 0, 0.6768, 0.0015], ["N", "2a", 0, 0.3522, 0.8986], ["N", "2a", 0, 0.6815, 0.3596], ["N", "4b", 0.2342, 0.8355, 0.8777]], "relaxed_in": "r²SCAN", "starting_structure": "a calculated one from the Alexandria database"}, "values": {"electron_frohlich_coupling": 0.84, "electron_polaron_binding_meV": 59, "electron_polaron_mass_m_e": 0.65, "hole_frohlich_coupling": 1.34, "hole_polaron_binding_meV": 95, "hole_polaron_mass_m_e": 2.0, "mean_longitudinal_polar_phonon_meV": 70}, "ground_state": {"method": "r²SCAN", "program": "dft", "energy_above_hull_meV_per_atom": 0, "magnetic_order": "none"}, "notes_on_the_results": {"notes": ["ε∞ is 6.15 and ε₀ is 11.9, and 1/ε∞ − 1/ε₀, as a mean over directions, is 0.0785. The longitudinal polar modes that screen most lie between 28 and 95 meV. One mean stands for them only roughly.", "Electrons, at Γ: the conductivity mass is 0.56, and α uses ⟨√m⟩² = 0.55. Summed over the polar modes, α is 0.84, and with a mean phonon of 70 meV the length √(ħ/2mω) is 9.9 Å. The polaron is bound by 59.2 meV, and its mass is 0.65.", "Holes, at the zone-boundary point k = (0, 0.5, 0): the conductivity mass is 1.6, and α uses ⟨√m⟩² = 1.4. Summed over the polar modes, α is 1.34, and with a mean phonon of 70 meV the length √(ħ/2mω) is 6.2 Å. The polaron is bound by 95.1 meV, and its mass is 2.0. Another valley at a point near k = (0, 0, 0.32), 0.15 eV further from the gap, is left out.", "Each band within 0.12 eV of an edge is calculated out to 0.4 Å⁻¹ from it, and interpolated smoothly between the calculated directions. The conductivity mass is from the carriers' mean squared speed in those bands, by Boltzmann's weights. Their kT is set to two fifths of the phonons' energy, so that a parabolic band's current would be carried at that energy.", "For the coupling and the range of masses, a band is taken as a parabola in each direction, which understates α and the polaron's mass where it flattens further out. Where it doesn't reach the phonons' energy, the parabola is fitted where it comes nearest to that, and is rough. In the coupling, a split-off band counts by its Boltzmann factor at 300 K, or is left out if it's over 0.04 eV away and flat in some direction. A polaron's mass is the conductivity mass times the factor that Feynman's whole solution gives for the ellipsoid that best fits its band."]}, "run_times": {"this_property": ["r²SCAN DFPT Γ-point phonons, permittivity and Born charges with their ground state (16 atoms, 72 k-points, further k-points of its own for the field's response): 72 s on 16 vCPUs (Intel Xeon).", "r²SCAN single point with band energies, 5 runs (16 atoms, 48 k-points): from 8 s (bands at 7 k-points) to 25 s (bands at 56 k-points) on 4 vCPUs (Intel Xeon), summing to 78 s.", "Together these used 24 vCPU-minutes."]}}